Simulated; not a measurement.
{"formula": "RbLuCuS3", "space_group": "Cmcm", "property": "magnetic ground state among collinear orders", "method": {"name": "r²SCAN", "program": "dft", "known_error": "On metals with no moment on V to Ni or in an f shell in our tests, it told rightly whether a magnet has a net moment or is an antiferromagnet in 4 of 7, gave moments to 7 of 18 that have no magnetic order, and made weak magnets' moments several times too large. Its competing phases and elements may have used any of our builds. Put on one zero, their energies agreed within 0.13 meV per atom in nine of ten, but about one magnetic run in fifty ended in another state."}, "notes": ["The moments are spins alone, and a site's is that within a sphere whose radius is about 0.4 of its atom's shortest bond.", "A label such as S1 counts that element's sites, in the structure's order.", "r²SCAN can give a metal moments that are too large, or that the real one lacks, and can choose the wrong order."], "caution": "Some of these results are doubtful; see the notes after them.", "values": {"magnetic_order": "antiferromagnetic", "kind_of_order_is_decided_in_this_method": true, "net_moment_μB_per_formula_unit": 0.0, "site_moments_μB": {"Cu": [0.3, -0.3], "S1": [0.15, -0.15], "S2": [0.09, -0.09]}, "list_of_orders": [{"order": "the ground state's order (spins opposed in none of the Cu–Cu pairs at 3.89 Å, none at 5.32 Å and all at 7.47 Å)", "energy_meV_per_magnetic_atom": -4.9}, {"order": "spins opposed in none of the Cu–Cu pairs at 3.89 Å, half at 5.32 Å and all at 7.47 Å", "energy_meV_per_magnetic_atom": -2.7}, {"order": "spins opposed in none of the Cu–Cu pairs at 3.89 Å, half at 5.32 Å and none at 7.47 Å", "energy_meV_per_magnetic_atom": -1.5}, {"order": "spins opposed in none of the Cu–Cu pairs at 3.89 Å, all at 5.32 Å and none at 7.47 Å", "energy_meV_per_magnetic_atom": -0.2}, {"order": "parallel spins", "energy_meV_per_magnetic_atom": 0}, {"order": "spins opposed in all of the Cu–Cu pairs at 3.89 Å, all at 5.32 Å and half at 7.47 Å", "energy_meV_per_magnetic_atom": 10.4}]}, "structure": {"cell": {"a": 3.886, "b": 14.431, "c": 10.349}, "sites": [["Rb", "4c", 0, 0.2609, 0.25], ["Lu", "4a", 0, 0, 0], ["Cu", "4c", 0, 0.543, 0.25], ["S", "4c", 0, 0.9545, 0.25], ["S", "8f", 0, 0.3801, 0.5577]], "relaxed_in": "r²SCAN", "starting_structure": "a calculated one from the Open Quantum Materials Database"}, "ground_state": {"method": "r²SCAN", "program": "dft", "energy_above_hull_meV_per_atom": 39}, "notes_on_the_results": {"notes": ["By their coarse meshes of k-points, the list's energies can be several meV off.", "Spins are parallel out to 6.59 Å, and opposed in all of the Cu–Cu pairs at 7.47 Å and in none at 7.77 Å. The spins form alternating (012) layers, 2.4 Å apart.", "This is the lowest state found from 11 collinear starts. The list's distances and energies, per Cu, are from rougher runs with fewer k-points, on the structure relaxed from parallel spins. With the full k-points, and relaxed only where that promised a gain, this state lies 4.8 meV per Cu below parallel spins. Relaxing this order promised next to no gain, so its structure is the one to which the parallel start relaxed. The list leaves out further states, from +2.5 up."]}}